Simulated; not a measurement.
{"formula": "Cs3Pr2PmS6", "space_group": "C2/m", "property": "point defect", "of": {"defect": "N on S's site", "site": ["S", "8j", 0.2278, 0.3352, 0.6891]}, "method": {"name": "DD-RSH-CAM supercell at one k-point, with the atoms held where r²SCAN+rVV10 left them after a search in PBEsol, and corrected for its size", "program": "VASP 6.6.1, with our DFT code for the band gap and the permittivities, and pydefect 0.10.1 for the correction", "known_error": "Four deep acceptors' levels were 0.4 to 1.2 eV deeper than measured."}, "notes": ["Charges from +3 to −1 were calculated, in a supercell of 48 atoms whose images lie 11.9 Å apart. There, at one mean-value k-point, away from Γ, VASP relaxed 23 defect structures with PBEsol, and then, with r²SCAN+rVV10, the best at each charge that the defect held. A relaxation stops, often at its first step in the second functional, once it is predicted to gain under 4 meV more in the first or 8 meV in the second, and that gain is counted. One that runs out of steps may have up to 50 meV left. The size correction (after Kumagai and Oba) uses a static permittivity of 8.7 to 14.4 by axis. Of two sites it is on the one that is lowest at a charge of −1, by 0.00 eV in PBEsol. Its other charges were started only there, and on another site its levels may differ.", "The remaining notes are on the crystal's structure and ground state.", "Pr and Pm are calculated as trivalent, with their 4f electrons held in the core, so those moments and levels are left out. Their PAW files are pslibrary's, regenerated with an added f projector that was set by agreement with VASP.", "The gap in r²SCAN+rVV10 is usually too narrow, but the 4f levels that are left out, above all Pr's and Tb's, can really lie inside a wide gap, and make the real one narrower still."], "caution": "Some of these results are doubtful; see the notes after them.", "values": {"host_band_gap_eV": 3.71, "stable_charges": [3, 2, 1, -1], "transition_levels": [{"charges": "+3/+2", "above_valence_band_eV": 0.42, "below_conduction_band_eV": 3.29}, {"charges": "+2/+1", "above_valence_band_eV": 1.71, "below_conduction_band_eV": 1.99}, {"charges": "+1/-1", "above_valence_band_eV": 1.77, "below_conduction_band_eV": 1.94}]}, "structure": {"cell": {"a": 7.309, "b": 12.66, "c": 8.42, "beta": 106.81}, "sites": [["Cs", "2a", 0, 0, 0], ["Cs", "4g", 0, 0.3327, 0], ["Pr", "4h", 0, 0.1667, 0.5], ["Pm", "2d", 0, 0.5, 0.5], ["S", "4i", 0.2336, 0, 0.6893], ["S", "8j", 0.2278, 0.3352, 0.6891]], "relaxed_in": "r²SCAN+rVV10", "starting_structure": "a calculated one from the Alexandria database"}, "ground_state": {"method": "r²SCAN+rVV10", "program": "our DFT code", "energy_above_hull_meV_per_atom": 3, "magnetic_order_without_4f_moments": "none"}, "notes_on_the_results": {"notes": ["VASP then ran DD-RSH-CAM on five of the defect's structures and on the perfect cell, with the atoms held. Those are the states that were stable in r²SCAN or might become so, and the hybrid hasn't tested any other charge. The valence-band top is the perfect cell's highest level, moved by r²SCAN's step from its k-point to the true top, and the gap of 3.7 eV is DD-RSH-CAM's by our DFT code. The 4f electrons of Pr and Pm are held in the core, so any band edge, level or trapping that they would bring is left out. DD-RSH-CAM's share of exact exchange falls from 100% at short range to 21% at long range, which is the inverse of the crystal's electronic permittivity, and is half way between at 0.4 Å.", "As the Fermi level rises through the gap, the defect's charge goes from +3 to +2, then +1, then −1. (+3/+2) lies 0.42 eV above the valence-band top and 3.29 eV below the conduction-band bottom. (+2/+1) lies 1.71 eV above the valence-band top and 1.99 eV below the conduction-band bottom. (+1/−1) lies 1.77 eV above the valence-band top and 1.94 eV below the conduction-band bottom. It takes more than one electron at once (negative U), and there the charge 0 lies 0.31 eV higher.", "Counting from the valence-band top, the study from r²SCAN+rVV10's energies, in HSE06's gap of 3.0 eV, has (+2/+1) at 1.03 eV; (+1/−1) at 1.04 eV. That puts (+2/+1) 1.97 eV and (+1/−1) 1.97 eV below HSE06's conduction-band bottom.", "At a charge of −1, it has 1 Pm at 2.29 Å and 2 Pr at 2.34 Å, where S had 1 Pm at 2.85 Å, 2 Pr at 2.89 Å and 3 Cs at 3.49 Å (of which 3 Cs are now 3.89 to 3.95 Å away), and lies 0.6 Å off the site. At a charge of +1, it has 1 S at 1.78 Å, 1 Pm at 2.33 Å and 1 Pr at 2.37 Å, where S had 1 Pm at 2.85 Å, 2 Pr at 2.89 Å and 3 Cs at 3.49 Å (of which 3 Cs are now 4.09 to 5.75 Å away and 1 Pr is now 4.75 Å away), and lies 2.5 Å off the site. At a charge of +2, with one unpaired electron and 73% of the atoms' spin on one N, it has 1 S at 1.68 Å, 1 Pm at 2.36 Å and 1 Pr at 2.42 Å, where S had 1 Pm at 2.85 Å, 2 Pr at 2.89 Å and 3 Cs at 3.49 Å (of which 3 Cs are now 4.27 to 5.41 Å away and 1 Pr is now 4.00 Å away), and lies 2.1 Å off the site. At a charge of +3, with two unpaired electrons and 90% of the atoms' spin on one N and one S, it has 1 S at 1.61 Å, 1 Pm at 2.49 Å and 1 Pr at 2.54 Å, where S had 1 Pm at 2.85 Å, 2 Pr at 2.89 Å and 3 Cs at 3.49 Å (of which 3 Cs are now 4.60 to 5.81 Å away and 1 Pr is now 4.28 Å away), and lies 2.5 Å off the site.", "At a charge of +3, DD-RSH-CAM leaves a force of 1.9 eV/Å, net of any in the perfect cell, on an atom, so that state might gain up to some tenths of an eV by relaxing.", "Each charge's spin was chosen at a k-point that splits degenerate levels, and in PBEsol unless another came close there, so a higher one may be the true one. At a charge of +1, +2 and +3 it has moved so far that it is really an interstitial beside a vacancy. Only the nearest neighbours are listed, so longer bonds may be left out."]}, "run_times": {"this_property": ["Our DFT code, r²SCAN DFPT permittivity and Born charges with their ground state (12 atoms, 45 k-points, 288-point k-mesh for the field's response in a reduced basis, 336-point k-mesh for the sum of the electric susceptibility): 6.0 min on 16 vCPUs (Intel Xeon).", "Our DFT code, RPA@r²SCAN dielectric matrix at one q-point with its ground state (12 atoms, 3 k-points, 1,556 empty bands, 150 eV screening cutoff): 25 s on 16 vCPUs (AMD EPYC).", "Our DFT code, DD-RSH-CAM single point (12 atoms, 30 k-points): 2.3 min on 16 vCPUs (Intel Xeon).", "Our DFT code, DD-RSH-CAM's screened stand-in single point with band energies (12 atoms, 30 k-points, bands at 5 k-points): 2.2 min on 16 vCPUs (AMD EPYC).", "Our DFT code, r²SCAN single point, 2 runs (12 atoms): 15 s (30 k-points) and 28 s (100 k-points) on 4 vCPUs (Intel Xeon).", "Our DFT code, r²SCAN single point with band energies, 2 runs (12 atoms, 30 k-points): 12 s (bands at 77 k-points) and 14 s (bands at 51 k-points) on 16 vCPUs (Intel Xeon).", "Our DFT code, r²SCAN single point with band energies, 2 runs (12 atoms): 18 s (48 k-points, bands at 4 k-points) and 29 s (30 k-points, bands at 36 k-points) on 4 vCPUs (Intel Xeon).", "Our DFT code, HSE06 single point with band energies (12 atoms, 30 k-points, bands at 5 k-points): 2.4 min on 16 vCPUs (AMD EPYC).", "Our DFT code, r²SCAN DFPT Γ-point phonons, permittivity and Born charges with their ground state (12 atoms, 45 k-points, 288-point k-mesh for the field's response in a reduced basis, 336-point k-mesh for the sum of the electric susceptibility): 4.1 min on 16 vCPUs (AMD EPYC).", "pydefect, finite-size charge corrections, 29 runs: 1 to 2 s each on 4 vCPUs (AMD EPYC), summing to 49 s.", "Its runs, timed or not, include those on the perfect crystal, and the semilocal search for the defect's structures."]}}